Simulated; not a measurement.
{"formula": "Sc8P4S3", "space_group": "C2/m", "property": "orbital make-up of the electronic states", "method": {"name": "r²SCAN, with Löwdin's projections of the states", "program": "our DFT code", "known_error": "In our tests on 61 crystals, our DFT code and VASP agreed within 0.05 eV on a centre and 1 point on a share nine times in ten, but another choice of orbitals often changes a share by 10 to 60% of itself, and typically moves a centre by 0.1 eV, or by 0.3 for an early metal's d and 0.7 for a metal's p."}, "notes": ["Our DFT code projects the states on free atoms' orbitals, made orthogonal by Löwdin's method, and our own script averages over energy, so counts and shares are approximate.", "A shell's centre is the mean energy of the middle 80% of its filled states, over all its element's atoms, and its marks are the means around their 10% and 90% points. Its count includes its share of the bonds, so a formally empty shell has one too.", "Energies are from the Fermi level, and states are counted down to −17 eV. A shell may have gaps between its marks, so its centre is a mean and needn't be a level. Weight in a distant band can pull a mark far out, and the centre too.", "Densities of states are of both spins, and are converged to about 5%, except beside narrow peaks and in dips. Those at the Fermi level are averaged over about 0.1 eV, so beside a steep edge they take in its tail.", "The rest of the states lies in shells that aren't named, such as most elements' outer s, or in no orbital, as between the atoms. Most metals' empty p shells aren't projected on, so their neighbours' counts and shares take in part of that weight.", "The d shell of Sc is wide enough to take in part of the neighbours' states, so its weight in the filled states and at the Fermi level can be too high."], "values": {"filled_shells": {"Sc 3d": {"electrons_per_atom": 1.9, "centre_eV": -3.03, "lower_mark_eV": null, "upper_mark_eV": -0.3}, "P 3p": {"electrons_per_atom": 4.1, "centre_eV": -3.41, "lower_mark_eV": -5.2, "upper_mark_eV": -2.3}, "S 3p": {"electrons_per_atom": 4.8, "centre_eV": -5.26, "lower_mark_eV": -6.2, "upper_mark_eV": -3.6}}, "states_at_the_fermi_level_per_eV_per_atom": 0.43, "mean_states_per_eV_per_atom_in_ranges_from_the_fermi_level": {"−1.5 to 0 eV": 0.27, "−0.3 to 0 eV": 0.36, "0 to 0.3 eV": 0.43, "0 to 1.5 eV": 0.66}, "shares_at_the_fermi_level_percent": {"Sc 3d": 85, "P 3p": 4, "S 3p": 3, "the rest": 8}, "states_at_the_fermi_level_per_eV_per_atom_of_its_element": {"Sc 3d": 0.69, "P 3p": 0.069, "S 3p": 0.061}}, "structure": {"cell": {"a": 10.465, "b": 10.478, "c": 7.399, "beta": 134.86}, "sites": [["Sc", "4g", 0, 0.2457, 0], ["Sc", "4h", 0, 0.2536, 0.5], ["Sc", "4i", 0.2465, 0, 0.4887], ["Sc", "4i", 0.249, 0, 0.0029], ["P", "2a", 0, 0, 0], ["P", "2d", 0, 0.5, 0.5], ["P", "4e", 0.25, 0.25, 0], ["S", "2c", 0, 0, 0.5], ["S", "4f", 0.25, 0.25, 0.5]], "relaxed_in": "r²SCAN", "starting_structure": "a calculated one from the Alexandria database"}, "ground_state": {"method": "r²SCAN", "program": "our DFT code", "energy_above_hull_meV_per_atom": 20, "magnetic_order": "none"}, "notes_on_the_results": {"notes": ["Part of Sc 3d lies far down, among the s bands, which pull its lower mark down to −8.1 eV, so that isn't given as a value.", "Within 1.5 eV of the Fermi level the density of states, per eV and atom and averaged over about 0.1 eV, is highest (0.97) at +1.10 eV. Within 1.5 eV of the Fermi level it is lowest (0.009) at −1.45 eV."]}, "run_times": {"this_property": ["Our DFT code, r²SCAN single point with density of states (15 atoms, 252 k-points, 1,573-point k-mesh for the density of states): 77 s on 16 vCPUs (AMD EPYC)."]}}